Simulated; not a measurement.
{"formula": "Ti(SeO3)2", "space_group": "P2_1/c", "property": "Seebeck coefficient against doping and temperature", "of": {"carriers": "holes"}, "method": {"name": "Boltzmann equation at a constant relaxation time, on r²SCAN's bands with spin–orbit coupling", "program": "The DFT code and BoltzTraP2 26.3.1", "known_error": "In our only tests with gaps over 1 eV in r²SCAN, on three oxides and TiCoSb, whose gaps reach 2.2 eV, it fell short of all 14 measured coefficients, typically by a third. Our checks add no k-points between the lines that a note describes, so a value can occasionally be off by several times what they show, above all where many bands cross near an edge, as in a supercell."}, "notes": ["Each mass is that of one parabolic band with as many holes and the same conductivity or Seebeck coefficient.", "The values without an axis are for grains of all orientations side by side. In so low a symmetry the axes are the conductivity's principal ones, which are found anew at each doping and temperature.", "While one sign of carrier conducts, the coefficient depends on how the relaxation time changes with energy, and not on its length. The second set of values has scattering in proportion to the density of states, which in doped crystals missed measurements by more, nearly always falling short, and sometimes had the wrong sign.", "Doping only moves the Fermi level in the static crystal's bands, which is crude at 10²¹ per cm³. Phonon drag and polarons are left out, and whether the crystal can be so doped or so heated isn't calculated.", "The remaining notes are on the crystal's structure and ground state.", "The gap in r²SCAN is typically 20 to 30% too narrow, by our tests."], "caution": "Some of these results are doubtful; see the notes after them.", "structure": {"cell": {"a": 4.772, "b": 8.333, "c": 6.846, "beta": 110.92}, "sites": [["Ti", "2a", 0, 0, 0], ["Se", "4e", 0.3655, 0.1419, 0.6786], ["O", "4e", 0.1003, 0.053, 0.7526], ["O", "4e", 0.26, 0.1615, 0.1715], ["O", "4e", 0.3342, 0.6538, 0.5931]], "relaxed_in": "r²SCAN", "starting_structure": "a measured one from the Crystallography Open Database"}, "values": {"net_doping_per_cm3": [1e+18, 1e+19, 1e+20, 1e+21], "seebeck_coefficient_microvolt_per_K": {"300 K": [754, 556, 360, 181], "600 K": [835, 636, 438, 242], "900 K": [863, 665, 466, 268]}, "seebeck_coefficient_with_scattering_by_density_of_states_microvolt_per_K": {"300 K": [685, 487, 292, 126], "600 K": [795, 597, 400, 213], "900 K": [844, 646, 448, 253]}, "seebeck_coefficient_by_axis_microvolt_per_K": {"best conducting": {"300 K": [766, 568, 372, 194], "600 K": [846, 647, 449, 252], "900 K": [870, 671, 473, 273]}, "second": {"300 K": [722, 524, 327, 144], "600 K": [843, 645, 446, 249], "900 K": [869, 671, 472, 273]}, "third": {"300 K": [771, 573, 377, 193], "600 K": [798, 600, 402, 207], "900 K": [836, 638, 439, 242]}}, "conductivity_over_relaxation_time_1e18_per_ohm_m_s": {"300 K": [0.0069, 0.069, 0.69, 6.6], "600 K": [0.0061, 0.061, 0.61, 6.0], "900 K": [0.0054, 0.054, 0.54, 5.3]}, "conductivity_over_relaxation_time_by_axis_1e18_per_ohm_m_s": {"best conducting": {"300 K": [0.01, 0.1, 1.0, 10], "600 K": [0.01, 0.1, 1.0, 10], "900 K": [0.0093, 0.093, 0.93, 9.2]}, "second": {"300 K": [0.0061, 0.06, 0.59, 5.1], "600 K": [0.0043, 0.043, 0.43, 4.2], "900 K": [0.0039, 0.039, 0.39, 3.8]}, "third": {"300 K": [0.0044, 0.044, 0.44, 4.4], "600 K": [0.004, 0.04, 0.4, 3.6], "900 K": [0.003, 0.03, 0.3, 2.8]}}, "fermi_level_below_the_valence_band_top_eV": {"300 K": [-0.16, -0.1, -0.04, 0.04], "600 K": [-0.38, -0.26, -0.14, -0.01], "900 K": [-0.61, -0.44, -0.26, -0.07]}, "conductivity_mass_in_electron_masses": {"300 K": [4.1, 4.1, 4.1, 4.3], "600 K": [4.6, 4.6, 4.6, 4.7], "900 K": [5.2, 5.2, 5.2, 5.3]}, "seebeck_mass_in_electron_masses": {"300 K": [7.5, 7.5, 7.6, 8.1], "600 K": [7.0, 7.0, 7.0, 6.9], "900 K": [5.8, 5.8, 5.8, 5.6]}, "highest_power_factor_over_relaxation_time_1e10_W_per_m_K2_s": {"300 K": 22, "600 K": 35, "900 K": 38}, "doping_at_that_power_factor_per_cm3": {"300 K": 1e+21, "600 K": 1e+21, "900 K": 1e+21}, "seebeck_coefficient_at_that_power_factor_microvolt_per_K": {"300 K": 181, "600 K": 242, "900 K": 268}, "gap_of_these_bands_eV": 2.91}, "ground_state": {"method": "r²SCAN", "program": "dft", "energy_above_hull_meV_per_atom": 0, "magnetic_order": "none"}, "notes_on_the_results": {"notes": ["The bands have a gap of 2.91 eV, against a gap of 2.93 eV without spin–orbit coupling.", "Within 0.3 eV of their top, the valence bands have maxima at a point near k = (0, 0, 0.37) (2 valleys), at the zone-boundary point k = (0, 0, 0.5) (one valley, 0.02 eV lower) and at a point near k = (0.1, 0, 0.4) (2 valleys, 0.09 eV lower). Here k is in the reciprocal axes of the conventional cell. Valleys with a barrier of under 15 meV between them count as one. Where two bands cross, the interpolation can make the crossing look like a valley.", "The sums count the calculated bands' states within 1.2 eV of the band edges, with BoltzTraP2's limit on the Fermi function's argument (fd._FD_XMAX) set to 60. For the second set, our script finds the mean squared velocity at each energy in bins of 0.005 meV, on up to eight randomly shifted k-meshes.", "BoltzTraP2 interpolated the bands from 709 k-points that symmetry leaves distinct, and misses further points near the edges by about 1 meV. The crystal's lattice planes lie up to 8.3 Å apart, so each k-point near a band edge was put on a line of 16 across the zone, at right angles to those planes. As a check, the sums were repeated with lines of half as many, and with a Fourier series that is smoother from one line to the next, each time with other random shifts. That changes the given tables of Seebeck coefficients and conductivities by 3% or less, with a coefficient's size taken as at least 86 μV/K and at most 500.", "The highest power factor is sought among the dopings of 10¹⁷ to 10²¹ per cm³ that give the coefficient the carriers' own sign, and leave the Fermi level within 0.5 eV of the gap. At 300, 600 and 900 K it is still rising at one of those limits."]}, "run_times": {"this_property": ["r²SCAN+SOC single point with band energies, 6 runs (18 atoms, 40 k-points): from 12 s (bands at 5 k-points) to 1.8 min (bands at 225 k-points) on 16 vCPUs, summing to 5.2 min.", "BoltzTraP2, band interpolation and Boltzmann transport, 3 runs (18 atoms, 18 bands): from 26 s (709 irreducible k-points) to 40 s (375 irreducible k-points) on 4 vCPUs (Intel Xeon), summing to 93 s.", "BoltzTraP2, band interpolation and search for valleys (18 atoms, 18 bands, 265 irreducible k-points): 3 s on 4 vCPUs (AMD EPYC).", "Together these used 89 vCPU-minutes."]}}